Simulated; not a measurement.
{"formula": "Be2SeS", "space_group": "P-4m2", "property": "effective masses", "method": {"name": "r²SCAN without spin–orbit coupling or phonons, as the bare bands' conductivity masses, averaged over each edge's carriers at 300 K", "program": "The DFT code and BoltzTraP2 26.3.1", "known_error": "In our tests against HSE06 with spin–orbit coupling, r²SCAN's mean masses were 8% off for the electrons of 12 semiconductors and 13% off for the holes of nine, which were mostly too light."}, "notes": ["A carrier's mass is the harmonic mean over directions.", "The distance to the next band is the least at one k-point, among the states within 0.1 eV of the edge.", "Spin–orbit coupling splits a degenerate valence top, and can make the holes' density-of-states mass lighter.", "The remaining notes are on the crystal's structure and ground state.", "The gap in r²SCAN is typically 20 to 30% too narrow, by our tests."], "caution": "The crystal's structure or ground state is in some doubt; see the notes after the results.", "structure": {"cell": {"a": 3.547, "c": 5.014}, "sites": [["Be", "2g", 0, 0.5, 0.2634], ["Se", "1a", 0, 0, 0], ["S", "1c", 0.5, 0.5, 0.5]], "relaxed_in": "r²SCAN", "starting_structure": "a calculated one, made by putting other elements into a structure from the Materials Project or the Crystallography Open Database and relaxing it with the learned potential PET-OMat"}, "values": {"electron_mass_mₑ": 0.35, "electron_masses_by_direction_mₑ": {"in the ab plane": 0.43, "along c": 0.25}, "electron_density_of_states_mass_mₑ": 0.35, "effective_density_of_conduction_states_at_300_K_per_cm3": 5.2e+18, "conduction_bottom_at": "M", "distance_to_the_next_conduction_band_eV": 0.53, "hole_mass_mₑ": 0.56, "hole_masses_by_direction_mₑ": {"in the ab plane": 0.51, "along c": 0.67}, "hole_density_of_states_mass_mₑ": 1.4, "effective_density_of_valence_states_at_300_K_per_cm3": 4.1e+19, "valence_top_at": "Γ", "distance_to_the_next_valence_band_eV": 0.0}, "ground_state": {"method": "r²SCAN", "program": "dft", "energy_above_hull_meV_per_atom": 16, "magnetic_order": "none"}, "notes_on_the_results": {"notes": ["Two bands meet at the valence top.", "The remaining notes are on the crystal's structure and ground state.", "Another structure of this formula, one from Alexandria in space group I-42d, lies 6 meV per atom below the crystal."]}, "run_times": {"this_property": ["r²SCAN single point with band energies, 6 runs (4 atoms, 150 k-points): from 5 s (bands at 202 k-points) to 10 s (bands at 320 k-points) on 4 vCPUs, summing to 44 s.", "BoltzTraP2, band interpolation and Boltzmann transport (4 atoms, 4 bands, 755 irreducible k-points): 56 s on 4 vCPUs (AMD EPYC).", "Together these used 6.7 vCPU-minutes."]}}